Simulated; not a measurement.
{"formula": "NiPtZn", "space_group": "C2/m", "property": "relaxed structure and formation energy", "method": {"name": "r²SCAN", "program": "our DFT code", "known_error": "On magnetic metals in our tests, it missed measured formation enthalpies by 0.08 eV per atom and volumes by 2% on average. Its competing phases and elements may have used any of our builds. Put on one zero, their energies agreed within 0.13 meV per atom in nine of ten, but about one magnetic run in fifty ended in another state."}, "notes": ["A learned potential took the relaxation's first steps, and DFT finished it. No distortion of lower symmetry was looked for, except any that an order of spins or orbitals brings, so the crystal may be unstable against one.", "The values with spin–orbit coupling rest on a further run, with no atom moved and the spins started along c. All the others leave it out. In our tests on six compounds, our DFT code and VASP differed by 0.01 eV per atom on average in the coupling's effect on the formation energy.", "The hull is built from a list of measured and predicted phases of these elements, in the same method. Most of those were relaxed by a learned potential and then loosely by DFT, which in a few left the potential's cell as it was.", "In our tests the cohesive energies of 22 transition metals missed by 0.4 eV per atom on average, and a compound carries its elements' errors in proportion.", "The states at the Fermi level are averaged over about 0.1 eV.", "A label such as Ni1 counts that element's sites, in the structure's order.", "The formation energy is relative to ferromagnetic fcc Ni, fcc Pt and hcp Zn.", "Our list of phases has no other structure of this formula, so none was compared.", "r²SCAN can give a metal moments that are too large, or that the real one lacks, and can choose the wrong order."], "values": {"formation_energy_eV_per_atom": -0.359, "energy_above_hull_meV_per_atom": 63, "cohesive_energy_eV_per_atom": 4.29, "band_gap_eV": 0.0, "states_at_fermi_level_per_eV_per_atom": 0.52, "unenhanced_sommerfeld_coefficient_mJ_per_K2_per_mol_of_atoms": 1.22, "density_g_per_cm3": 13.55, "volume_Å3_per_atom": 13.04, "magnetic_order": "ferromagnetic", "kind_of_order_is_decided_in_this_method": true, "net_moment_μB_per_formula_unit": 0.62, "formation_energy_with_spin_orbit_eV_per_atom": -0.344, "band_gap_with_spin_orbit_eV": 0.0, "states_at_fermi_level_with_spin_orbit_per_eV_per_atom": 0.52, "dimensions_of_bonding": 3, "is_polar": false, "nearest_neighbours_Å": {"Pt–Zn": 2.56, "Ni–Zn": 2.6, "Ni–Ni": 2.61}, "neighbours": {"Ni1": "2 Ni at 2.61 Å, 6 Pt (4 at 2.62 and 2 at 2.63 Å) and 4 Zn at 2.70 Å [cuboctahedron]", "Ni2": "6 Zn (4 at 2.60 and 2 at 2.64 Å), 2 Ni at 2.61 Å and 4 Pt at 2.69 Å [cuboctahedron]", "Pt": "5 Zn at 2.56 to 2.65 Å, 5 Ni (2 at 2.62, 1 at 2.63 and 2 at 2.69 Å) and 2 Pt at 2.79 Å [cuboctahedron]", "Zn": "5 Pt at 2.56 to 2.65 Å, 5 Ni (2 at 2.60, 1 at 2.64 and 2 at 2.70 Å) and 2 Zn at 2.76 Å [cuboctahedron]"}, "lowest_mixture_of_other_formulas": [{"formula": "PtZn", "space_group": "P4/mmm", "share_of_atoms": 0.667, "formation_energy_eV_per_atom": -0.632, "structure_is_from": "the Materials Project"}, {"formula": "Ni", "share_of_atoms": 0.333}], "energy_above_that_mixture_meV_per_atom": 63}, "structure": {"cell": {"a": 8.029, "b": 3.841, "c": 5.221, "beta": 103.66}, "sites": [["Ni", "2a", 0, 0, 0], ["Ni", "2c", 0, 0, 0.5], ["Pt", "4i", 0.3356, 0, 0.1766], ["Zn", "4i", 0.3372, 0, 0.6704]], "relaxed_in": "r²SCAN", "before_relaxation": {"source": "a calculated one from the Alexandria database", "space_group": "C2/m", "cell": {"a": 8.162, "b": 3.859, "c": 5.29, "beta": 104.22}, "sites": [["Ni", "2a", 0, 0, 0], ["Ni", "2c", 0, 0, 0.5], ["Pt", "4i", 0.3355, 0, 0.1775], ["Zn", "4i", 0.3382, 0, 0.6727]]}}, "run_times": {"relaxation_and_ground_state": ["The learned potential PET-OMat, first guess at the structure, which DFT may not use (6 atoms): 7 s on 4 vCPUs (Intel Xeon).", "Our DFT code, r²SCAN single point, 5 runs (6 atoms): from 25 s (576 k-points, light settings) to 69 s (576 k-points, spin-polarised, light settings) on 4 vCPUs (Intel Xeon), summing to 3.5 min.", "Our DFT code, r²SCAN single point, 11 runs (spin-polarised): from 10 s (12 atoms, 288 k-points, light settings) to 49 s (24 atoms, 144 k-points, light settings) on 16 vCPUs, summing to 4.5 min.", "Our DFT code, r²SCAN relaxation, 2 runs (spin-polarised): 30 s (6 atoms, 480 k-points, 5 steps) and 74 s (12 atoms, 648 k-points, 6 steps) on 16 vCPUs (Intel Xeon).", "Our DFT code, r²SCAN single point with band energies (6 atoms, 1,296 k-points, bands at 814 k-points, spin-polarised): 74 s on 16 vCPUs (Intel Xeon).", "Our DFT code, r²SCAN single point with density of states (6 atoms, 240 k-points, 1,920-point k-mesh for the density of states, spin-polarised): 35 s on 16 vCPUs (Intel Xeon).", "Our DFT code, r²SCAN+SOC single point with density of states (6 atoms, 240 k-points, 1,920-point k-mesh for the density of states): 78 s on 16 vCPUs (Intel Xeon).", "Together these used 2.7 vCPU-hours."]}}